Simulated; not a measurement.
{"formula": "Sr5Co2N4", "space_group": "P4/ncc", "property": "a calculation that gave no result", "of": {"calculation": "the dielectric response"}, "method": {"name": "the dielectric response, for the crystal as relaxed in r²SCAN", "program": "dft"}, "notes": ["Perturbation theory here doesn't take r²SCAN with spin. So this calculation moves atoms for the vibrations and the Born charges, and takes the electronic permittivity from HSE06, or failing that from PBEsol. It also repeats the whole in PBEsol, for comparison.", "The remaining notes are on the crystal's structure and ground state.", "r²SCAN can choose the wrong magnetic order, or give one to a crystal that really has none."], "caution": "The crystal's structure or ground state is in some doubt; see the notes after the results.", "structure": {"origin_choice": 2, "cell": {"a": 8.659, "c": 12.354}, "sites": [["Sr", "4c", 0.25, 0.25, 0.1542], ["Sr", "16g", 0.0765, 0.6324, 0.0987], ["Co", "8f", 0.0908, 0.9092, 0.25], ["N", "16g", 0.0479, 0.6415, 0.8873]], "relaxed_in": "r²SCAN", "starting_structure": "a measured one from the Crystallography Open Database"}, "ground_state": {"method": "r²SCAN", "program": "dft", "energy_above_hull_meV_per_atom": 0, "magnetic_order": "antiferromagnetic"}, "notes_on_the_results": {"notes": ["It was stopped before it finished.", "The remaining notes are on the crystal's structure and ground state.", "Without a U, the gap in r²SCAN of a compound with moments on an open d shell can be several times too narrow."]}, "run_times": {"this_calculation": ["r²SCAN finite-difference Γ-point phonons with their ground state, unfinished (44 atoms, 75 k-points, spin-polarised): 5.4 h on 16 vCPUs (AMD EPYC)."]}}